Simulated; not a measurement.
{"formula": "Co2Ge3S3", "space_group": "R-3", "property": "point defect", "of": {"defect": "interstitial H"}, "method": {"name": "HSE06 supercell at one k-point, with the atoms held where r²SCAN left them after a search in PBEsol, and corrected for its size", "program": "VASP 6.6.1, with our DFT code for the band gap and the permittivities, and pydefect 0.10.1 for the correction", "known_error": "Hydrogen's levels were 0.09 eV from measured ones on average in eight semiconductors."}, "notes": ["Only its likeliest places were calculated, so a lower one may have been missed. Only the nearest neighbours are listed, so longer bonds may be left out.", "HSE06 may make the gap of a non-magnetic compound of Co far too wide, as it does pyrite's by over 1 eV, so levels may lie nearer one edge or both than is given."], "caution": "Some of these results are doubtful; see the notes after them.", "values": {"host_band_gap_eV": 1.19}, "structure": {"cell": {"a": 11.304, "c": 13.877}, "sites": [["Co", "6c", 0, 0, 0.2447], ["Co", "18f", 0.0004, 0.4981, 0.7563], ["Ge", "18f", 0.0109, 0.8376, 0.3396], ["Ge", "18f", 0.0602, 0.4557, 0.6057], ["S", "18f", 0.0189, 0.8381, 0.8345], ["S", "18f", 0.0538, 0.4529, 0.1002]], "relaxed_in": "r²SCAN", "starting_structure": "a calculated one from the Materials Project"}, "ground_state": {"method": "r²SCAN", "program": "our DFT code", "energy_above_hull_meV_per_atom": 0, "magnetic_order": "none"}, "notes_on_the_results": {"notes": ["Charges from +1 to −1 were calculated, in a supercell of 64 atoms whose images lie 11.3 Å apart. There, at one mean-value k-point, away from Γ, VASP relaxed 14 defect structures with PBEsol, and then, with r²SCAN, the best at each charge that the defect held. A relaxation stops, often at its first step in the second functional, once it is predicted to gain under 4 meV more in the first or 8 meV in the second, and that gain is counted. One that runs out of steps may have up to 50 meV left. The size correction (after Kumagai and Oba) uses a static permittivity of 22.", "VASP then ran HSE06 on two of the defect's structures and on the perfect cell, with the atoms held. Those are the states that were stable in r²SCAN or might become so, and the hybrid hasn't tested any other charge. The valence-band top is the perfect cell's highest level, moved by r²SCAN's step from its k-point to the true top, and the gap of 1.2 eV is HSE06's by our DFT code.", "In a hybrid, at least one of this crystal's defects came out stable throughout the gap with its spin spread over many atoms. So the host's own atoms probably take moments in any cell that has spin, which then lies far too low beside those that were run without it. No charge or level here is settled.", "As the Fermi level rises through the gap, the defect's charge seems to go from +1 to −1. (+1/−1) isn't settled, and came out 0.31 eV above the valence-band top and 0.88 eV below the conduction-band bottom. It takes more than one electron at once (negative U), and there the charge 0 lies 0.31 eV higher by a hydrogen-like estimate.", "Counting from the valence-band top, the study from r²SCAN's energies, in the same gap, has (+1/−1) at 0.24 eV.", "At a charge of +1, it has 1 Co at 1.48 Å. At a charge of −1, it has 1 Ge at 1.60 Å, and one Ge atom has moved 0.8 Å towards it.", "The remaining notes are on the crystal's structure and ground state.", "At its size, the gap in r²SCAN is typically 20 to 40% too narrow, by our tests, and can be under half the real one."]}, "run_times": {"this_property": ["Our DFT code, r²SCAN single point (32 atoms, 3×3×3 k-mesh): 19 s on 4 vCPUs (Intel Xeon 6975P-C).", "Our DFT code, HSE06 single point with band energies (32 atoms, 32 k-points, bands at 1 k-point): 2.2 min on 32 vCPUs (AMD EPYC).", "Our DFT code, HSE06 single point (32 atoms, 32 k-points): 4.6 min on 16 vCPUs (AMD EPYC).", "Our DFT code, r²SCAN single point with band energies (32 atoms, 54 k-points, bands at 4 k-points): 10 s on 16 vCPUs (AMD EPYC).", "Our DFT code, r²SCAN DFPT Γ-point phonons, permittivity and Born charges with their ground state (32 atoms, 54 k-points, further k-points of its own for the field's response): 10 s on one H100 GPU.", "pydefect, finite-size charge corrections, 16 runs: 2 s each on 4 vCPUs (AMD EPYC), summing to 32 s.", "Its runs, timed or not, include those on the perfect crystal, and the semilocal search for the defect's structures."]}}